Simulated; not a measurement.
{"formula": "Sc4Co3Au", "space_group": "P4/mmm", "property": "optical response and colour of a metal", "method": {"name": "r²SCAN", "program": "dft", "known_error": "In our tests on 21 metals, its reflectance near 633 nm missed the measured one by 4 percentage points in the median, but by 19 to 28 in copper, TiN and AuAl₂, and in an earlier test by 38 in VN."}, "notes": ["The spectrum is that of independent particles, without local fields or spin–orbit coupling. The free electrons' damping isn't calculated, but taken as 0.1 eV. The transitions between bands are smeared by 0.1 eV, and their lifetimes, which would smooth peaks and dips, are left out.", "A reflectance is a flat surface's at normal incidence, and the colour is that of its mirror reflection in daylight. They and ε are means over polarisations. The film is free-standing and has that mean ε, and the sunlight is AM1.5G. The sphere is far smaller than the wavelength, and a value for a range is a mean over photon energy. The dip is the lowest clear local minimum from 390 to 750 nm, and its place is only rough.", "These are the figures of the magnetic order that is given, and can change much with that order. The plasma energy and colour can be far off if the moments are false.", "The lowest plasmon is taken as the first energy at which ε₁ rises through zero with an ε₂ under 2, or under 5 if that zero is sharp. The strongest peak of energy loss can lie far higher. Over 8 eV ε₁ often grazes zero, so the plasmon can be many eV wide, and another zero could have counted. Its energy hasn't been tested against measurement.", "The remaining notes are on the crystal's structure and ground state.", "r²SCAN puts the magnetic metals Cr, Fe and Co too low in energy beside many of their compounds, so one that has been made can seem unstable, most of all where that element is among its competing phases.", "r²SCAN can give a metal moments that are too large, or that the real one lacks, and can choose the wrong order."], "structure": {"cell": {"a": 4.542, "c": 6.479}, "sites": [["Sc", "4i", 0, 0.5, 0.2369], ["Co", "1a", 0, 0, 0], ["Co", "1b", 0, 0, 0.5], ["Co", "1c", 0.5, 0.5, 0], ["Au", "1d", 0.5, 0.5, 0.5]], "relaxed_in": "r²SCAN", "starting_structure": "a calculated one from the Alexandria database"}, "values": {"unscreened_plasma_energy_of_free_electrons_eV": 4.54, "polarisation_of_plasmon_and_onset": "none, as they are those of the mean ε", "lowest_plasmon_eV": 13.09, "interband_onset_eV": null, "reflectance_percent": {"450 nm": 48, "550 nm": 42, "633 nm": 42, "650 nm": 42}, "permittivity_at_633_nm": {"ε1": 4.8, "ε2": 13}, "dip_in_reflectance": {"wavelength_nm": 570, "reflectance_percent": 41}, "interband_ε2": {"0.5 eV": 16, "0.75 eV": 14, "1 eV": 14, "1.25 eV": 16, "1.5 eV": 15, "2 eV": 13, "3 eV": 14, "5 eV": 7.0}, "colour_CIELAB": {"L*": 71, "a*": 1, "b*": -5, "C*": 6}, "sunlight_absorbed_by_an_opaque_piece_percent": 50, "daylight_through_a_10_nm_film_percent": 31, "width_of_hyperbolic_range_eV": 0.0, "absorption_of_a_small_sphere_in_water_um2_per_um3": {"400 to 700 nm": 14, "700 to 1350 nm": 8.5}, "mean_interband_ε2_from_800_to_2500_nm": 15}, "ground_state": {"method": "r²SCAN", "program": "dft", "energy_above_hull_meV_per_atom": 6, "magnetic_order": "ferromagnetic"}, "notes_on_the_results": {"notes": ["The free electrons' plasma energy is 4.54 eV (4.5 across c and 4.6 along c). The mean ε₁ first rises through zero at 1.15 eV, but with an ε₂ of 17 that is too damped to count as a plasmon. The lowest zero that is sharp, or has little loss, is the plasmon at 13.09 eV.", "Up to 8 eV, the mean ε₂ of the transitions between bands has a local peak of 17 at 2.6 eV. It is already over 1 at 0.3 eV, the lowest energy that is looked at, so no onset is given. A clear window, in which it stays under 1 just above the plasmon, is looked for only where the plasmon lies under 5 eV.", "The absorption of a small sphere of it in water has no strong, clear peak between 0.5 and 5 eV, but rises to 76 μm² per μm³ by 5 eV. The sphere's plasmon needs ε₁ near −3.5 and a small ε₂.", "From 1.12 eV to 1.52 eV, ε₁ is negative for one polarisation and positive for another, and that is the widest of several such stretches. But to count as hyperbolic it has to be larger in size than ε₂ in both, and no such range is 0.05 eV wide. Within that stretch it comes nearest at 1.28 eV, where ε is 3.1 + 16i across c and −3.9 + 19i along c."]}, "run_times": {"this_property": ["r²SCAN single point with independent-particle optics (8 atoms, 640 k-points, 320-point k-mesh for the optics, 136 bands, k·p interpolation between the k-points, spin-polarised): 2.2 min on 4 vCPUs (AMD EPYC)."]}}